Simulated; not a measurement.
{"formula": "Ni2PdSn", "space_group": "Fm-3m", "property": "orbital make-up of the electronic states", "method": {"name": "r²SCAN, with Löwdin's projections of the states", "program": "our DFT code", "known_error": "In our tests on 61 crystals, our DFT code and VASP agreed within 0.05 eV on a centre and 1 point on a share nine times in ten, but another choice of orbitals often changes a share by 10 to 60% of itself, and typically moves a centre by 0.1 eV, or by 0.3 for an early metal's d and 0.7 for a metal's p."}, "notes": ["Our DFT code projects the states on free atoms' orbitals, made orthogonal by Löwdin's method, and our own script averages over energy, so counts and shares are approximate.", "A shell's centre is the mean energy of the middle 80% of its filled states, over all its element's atoms, and its marks are the means around their 10% and 90% points. Its count includes its share of the bonds, so a formally empty shell has one too.", "Energies are from the Fermi level, and states are counted down to −12 eV, or −17 for Sn 5s and Sn 5p. A shell may have gaps between its marks, so its centre is a mean and needn't be a level. Weight in a distant band can pull a mark far out, and the centre too.", "Densities of states are of both spins, and are converged to about 5%, except beside narrow peaks and in dips. Those at the Fermi level are averaged over about 0.1 eV, so beside a steep edge they take in its tail.", "The rest of the states lies in shells that aren't named, such as most elements' outer s, or in no orbital, as between the atoms. Most metals' empty p shells aren't projected on, so their neighbours' counts and shares take in part of that weight.", "These states are calculated without spin–orbit coupling, which would split Sn 5p."], "structure": {"cell": {"a": 6.036}, "sites": [["Ni", "8c", 0.25, 0.25, 0.25], ["Pd", "4a", 0, 0, 0], ["Sn", "4b", 0.5, 0.5, 0.5]], "relaxed_in": "r²SCAN", "starting_structure": "a calculated one from the Alexandria database"}, "values": {"filled_shells": {"Ni 3d": {"electrons_per_atom": 9.0, "centre_eV": -1.58, "lower_mark_eV": -3.5, "upper_mark_eV": -0.6}, "Pd 4d": {"electrons_per_atom": 9.4, "centre_eV": -3.17, "lower_mark_eV": -5.0, "upper_mark_eV": -1.0}, "Sn 5s": {"electrons_per_atom": 1.4, "centre_eV": -8.51, "lower_mark_eV": -10.1, "upper_mark_eV": -3.2}, "Sn 5p": {"electrons_per_atom": 3.0, "centre_eV": -4.23, "lower_mark_eV": -6.2, "upper_mark_eV": -1.4}}, "states_at_the_fermi_level_per_eV_per_atom": 0.55, "mean_states_per_eV_per_atom_in_ranges_from_the_fermi_level": {"−1.5 to 0 eV": 2.07, "−0.3 to 0 eV": 0.66, "0 to 0.3 eV": 0.5, "0 to 1.5 eV": 0.39}, "shares_at_the_fermi_level_percent": {"Ni 3d": 60, "Sn 5p": 15, "Pd 4d": 14, "Sn 5s": 2, "the rest": 9}, "states_at_the_fermi_level_per_eV_per_atom_of_its_element": {"Ni 3d": 0.66, "Pd 4d": 0.3, "Sn 5s": 0.049, "Sn 5p": 0.34}}, "ground_state": {"method": "r²SCAN", "program": "our DFT code", "energy_above_hull_meV_per_atom": 87, "magnetic_order": "none"}, "notes_on_the_results": {"notes": ["Within 1.5 eV of the Fermi level the density of states, per eV and atom and averaged over about 0.1 eV, is highest (3.67) at −1.25 eV. It stays above half of that from −1.78 to −1.02 eV, which reaches beyond those 1.5 eV. Within 1.5 eV of the Fermi level it is lowest (0.29) at the upper end of that range."]}, "run_times": {"this_property": ["Our DFT code, r²SCAN single point with density of states (4 atoms, 10×10×10 k-mesh, 19×19×19 k-mesh for the density of states): 16 s on 4 vCPUs (Intel Xeon)."]}}